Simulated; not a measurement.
{"formula": "NbV2Se2S4", "space_group": "P3m1", "property": "band gap", "method": {"name": "HSE06, without phonons or spin–orbit coupling", "program": "dft", "known_error": "In our tests HSE06 left no gap in two magnets that are measured to have one of about 1 eV or more."}, "notes": ["The calculation keeps the crystal's symmetry, so it could miss a gap that needs orbitals or charges to order, or atoms to pair.", "Spin–orbit coupling, which is left out, can open a gap in a partly filled 4d or 5d shell.", "The remaining notes are on the crystal's structure and ground state.", "Without a U, r²SCAN+rVV10 can turn an insulating sulfide or selenide with moments into a metal, as r²SCAN did GaV₄S₈ in our tests, though most such metals had no gap in HSE06 either.", "r²SCAN+rVV10 can give a metal moments that are too large, or that the real one lacks, and can choose the wrong order."], "caution": "The crystal's structure or ground state is in some doubt; see the notes after the results.", "structure": {"cell": {"a": 3.285, "c": 19.127}, "sites": [["Nb", "1a", 0, 0, 0], ["V", "1a", 0, 0, 0.3572], ["V", "1b", "1/3", "2/3", 0.6706], ["Se", "1b", "1/3", "2/3", 0.0907], ["Se", "1b", "1/3", "2/3", 0.9094], ["S", "1a", 0, 0, 0.5946], ["S", "1a", 0, 0, 0.7466], ["S", "1b", "1/3", "2/3", 0.2812], ["S", "1b", "1/3", "2/3", 0.4334]], "relaxed_in": "r²SCAN+rVV10", "starting_structure": "a calculated one from the Alexandria database"}, "values": {"band_gap_eV": 0.0}, "ground_state": {"method": "r²SCAN+rVV10", "program": "dft", "energy_above_hull_meV_per_atom": 115, "band_gap_eV": 0.0, "magnetic_order": "ferrimagnetic", "kind_of_order_is_decided_in_this_method": false}, "notes_on_the_results": {"notes": ["The valence and conduction bands overlap, by at least 0.56 eV.", "Neither spin has a gap at the Fermi level in HSE06.", "The remaining notes are on the crystal's structure and ground state.", "The magnetic order is undecided, since the lowest states are too close to rank with confidence."]}, "run_times": {"this_property": ["HSE06 single point with band energies, 2 runs (9 atoms, 144 k-points, bands at 9 k-points, spin-polarised): 2.2 to 2.9 min each on 16 vCPUs (AMD EPYC).", "PBEsol+U single point, 5 runs (9 atoms, 25 k-points, spin-polarised): 12 to 54 s each on 4 vCPUs (Intel Xeon), summing to 2.6 min.", "PBEsol+U search for the lowest filling of the orbitals (9 atoms, 25 k-points, spin-polarised, light settings): 2.4 min on 4 vCPUs (Intel Xeon).", "PBEsol+U single point (9 atoms, 25 k-points, spin-polarised): 6 s on 4 vCPUs (Intel Xeon).", "Together these used 1.7 vCPU-hours."]}}